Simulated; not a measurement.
{"formula": "C6H8CoO4", "space_group": "P2/c", "property": "band gap and magnetic moments under pressure", "method": {"name": "r²SCAN+rVV10, from cells of slightly less and more volume with the shape and atoms relaxed, at 0 K", "program": "dft", "known_error": "In our tests of r²SCAN on nine mostly stiff crystals without moments, the gap's dE/d ln V was on average 1.0 eV from the measured one and its dE/dP 7 meV per GPa, though a soft crystal's error per GPa can be many times that, and those tests say nothing of a magnet's slopes."}, "notes": ["The remaining notes are on the crystal's structure and ground state.", "Without a U, the gap in r²SCAN+rVV10 of a compound with moments on an open d shell can be several times too narrow.", "r²SCAN+rVV10 can choose the wrong magnetic order, or give one to a crystal that really has none."], "caution": "Some of these results are doubtful; see the notes after them.", "structure": {"cell": {"a": 15.863, "b": 4.744, "c": 9.131, "beta": 89.26}, "sites": [["Co", "4g", 0.2442, 0.0373, 0.2944], ["H", "4g", -0.0036, 0.2803, 0.6229], ["H", "4g", 0.0646, 0.2648, 0.4713], ["H", "4g", 0.0625, 0.2452, 0.1911], ["H", "4g", 0.1323, 0.2802, 0.0453], ["H", "4g", 0.3619, 0.446, 0.4059], ["H", "4g", 0.4228, 0.1429, 0.3844], ["H", "4g", 0.442, 0.4189, 0.1289], ["H", "4g", 0.5011, 0.2708, 0.6179], ["C", "4g", 0.0309, 0.4119, 0.544], ["C", "4g", 0.0942, 0.4041, 0.1229], ["C", "4g", 0.1549, 0.4391, 0.7182], ["C", "4g", 0.3359, 0.1269, 0.5603], ["C", "4g", 0.3979, 0.2887, 0.4674], ["C", "4g", 0.4686, 0.4277, 0.5513], ["O", "4g", 0.1451, 0.1766, 0.7354], ["O", "4g", 0.2154, 0.4337, 0.2791], ["O", "4g", 0.2726, 0.0092, 0.5022], ["O", "4g", 0.3465, 0.1099, 0.697]], "relaxed_in": "r²SCAN+rVV10", "starting_structure": "a measured one from the Crystallography Open Database"}, "values": {"gap_slope_with_pressure_meV_per_GPa": null, "gap_slope_with_log_volume_eV": null, "least_direct_gap_slope_with_log_volume_eV": 0.78, "log_moment_slope_with_log_volume": 0.07, "hydrostatic_bulk_modulus_GPa": 19.4}, "ground_state": {"method": "r²SCAN+rVV10", "program": "dft", "energy_above_hull_meV_per_atom": 112, "band_gap_eV": 2.52, "magnetic_order": "antiferromagnetic"}, "notes_on_the_results": {"notes": ["With 2% less and more volume (steps of 0.02 in ln V), and the shape and atoms relaxed, in the same magnetic order, the pressure changes by +0.41 and −0.36 GPa, which is a bulk modulus of 19.4 GPa. Each 1% of volume changes a by 0.06%, b by 0.42% and c by 0.51%, and the angles too.", "The r²SCAN+rVV10 gap changes by −18 meV when squeezed and by +8 meV when stretched. Those make no single slope, as the bottom of the conduction bands moves to another k-point when squeezed. The squeezed side alone gives a dE/d ln V of 0.88 eV and the stretched side 0.38, and neither counts as a result.", "The least direct gap changes by −18 meV when squeezed and by +13 meV when stretched, so its dE/d ln V is 0.78 eV and its dE/dP is −40.3 meV per GPa.", "The integral of the spin density's size, which is 0.16 μB per atom, changes by −0.15% when squeezed and by +0.14% when stretched, so d ln m/d ln V is 0.07.", "A slope of under 1 eV in the volume is within the method's error, so even its sign is unsure."]}, "run_times": {"this_property": ["r²SCAN+rVV10 relaxation in a fixed cell, 7 runs (152 atoms, 36 k-points, spin-polarised): from 79 s (4 steps) to 6.7 min (9 steps) on 16 vCPUs, summing to 27 min.", "r²SCAN+rVV10 single point with band energies, 3 runs (152 atoms, 36 k-points, spin-polarised): from 66 s to 3.7 min (both of those: bands at 36 k-points) on 16 vCPUs, summing to 6.6 min.", "Together these used 8.9 vCPU-hours."]}}